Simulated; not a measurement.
{"formula": "BiOI", "space_group": "P4/nmm", "property": "the electronic and static permittivities, Born charges and optical vibrations at Γ", "method": {"name": "the dielectric response, starting from the crystal as relaxed in HSE06", "program": "our DFT code", "run_in": "HSE06", "as_run": ["Our DFT code calculated the response to a field and the vibrations at Γ by perturbation theory in HSE06, for the relaxed crystal. The force constants come from a coarser k-mesh than usual, and are corrected by the change that r²SCAN shows between the two."], "by_quantity": ["birefringence: HSE06, of the electrons alone, at long wavelengths; in size", "refractive index: HSE06, of the electrons alone, at long wavelengths"], "in_general": "Perturbation theory gives the electronic permittivity and, except in most magnets, the Born charges. Where it can't take the ground state's functional, another stands in. Harmonic vibrations give the ions' part. Against measurements, r²SCAN's electronic permittivity was typically 5% off (HSE06's 2%), at worst 31% high or 66% low, and the top frequency 3%. Across 120 crystals, r²SCAN's static permittivity was typically 4% off below 20, and 21% above. Our DFT code gives the electrons' response and force constants. A repeat uses VASP. Our own scripts take slopes where runs give only forces or Berry phases, impose symmetry and sum rules, find the modes, and apply Gonze and Lee's formulas."}, "notes": ["Our DFT code calculated the response to a field and the vibrations at Γ by perturbation theory in HSE06, for the relaxed crystal. The force constants come from a coarser k-mesh than usual, and are corrected by the change that r²SCAN shows between the two."], "values": {"electronic_permittivity": 5.88, "static_permittivity": 71.2, "refractive_index": 2.424, "birefringence": 0.564, "lowest_optical_vibration_at_Γ_in_cm⁻¹": 38, "highest_vibration_at_Γ_without_the_longitudinal_shift_in_cm⁻¹": 471, "highest_vibration_at_Γ_with_the_longitudinal_shift_in_cm⁻¹": 508}, "structure": {"origin_choice": 2, "cell": {"a": 3.985, "c": 10.079}, "sites": [["Bi", "2c", 0.25, 0.25, 0.1204], ["O", "2a", 0.75, 0.25, 0], ["I", "2c", 0.25, 0.25, 0.6949]], "relaxed_in": "HSE06", "starting_structure": "a measured one from the Crystallography Open Database"}, "notes_on_the_results": {"notes": ["Electronic permittivity ε∞, with the ions held: 6.75 in the plane of a and b and 4.14 along c, with a mean of 5.88. Well below the gap and above the vibrations, the mean gives a refractive index of 2.424, and the birefringence is 0.564, with the lower index for a field along c.", "Born charges in e, as means over directions: Bi +4.83 (principal values +2.62, +5.94 and +5.94), O −3.22 (principal values −3.89, −3.89 and −1.87), I −1.61 (principal values −2.04, −2.04 and −0.76).", "Static permittivity, with the ions free and the cell held: 104 in the plane of a and b and 5.55 along c, with a mean of 71.2. Of the 65.3 that the ions add to the mean, 57.7 comes from the vibration at 38 cm⁻¹ (kinetic energy 61% I and 39% Bi) and 7.12 from that at 233 cm⁻¹ (95% O). The polar vibrations' mean frequency, weighted by what each adds and taken over inverse squares, is 40 cm⁻¹.", "Optical vibrations at Γ, without the longitudinal shift, in cm⁻¹: 38* (×2), 44 (×2), 62 (×2), 81, 100*, 157, 233* (×2), 364, 400 (×2), 471*. Those marked * are infrared-active. The lowest one's kinetic energy is 61% I and 39% Bi, and the highest one's 94% O. With the field that a long polar wave brings, the highest frequency in any direction is 508 cm⁻¹."]}, "run_times": {"this_calculation": ["Our DFT code, HSE06 DFPT Γ-point phonons with their ground state (6 atoms, 72 k-points): 1.9 min on 16 vCPUs (AMD EPYC).", "Our DFT code, r²SCAN DFPT Γ-point phonons with their ground state (6 atoms, 72 k-points): 21 s on 4 vCPUs (AMD EPYC).", "Our DFT code, r²SCAN DFPT Γ-point phonons with their ground state (6 atoms, 100 k-points): 11 s on 16 vCPUs (AMD EPYC).", "Our DFT code, HSE06 single point (6 atoms, 32 k-points): 6 s on 16 vCPUs (AMD EPYC).", "Our DFT code, HSE06 DFPT permittivity and Born charges with their ground state (6 atoms, 32 k-points, 128-point k-mesh for the field's response in a reduced basis, 18-point k-mesh for the exact exchange in that response): 11 min on 32 vCPUs (Intel Xeon).", "Together these used 6.4 vCPU-hours."]}}